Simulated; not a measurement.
{"series": "HCOOH* → HCO* + OH*, on the clean faces of conductors", "what_changes": "the face", "about": "These values are gathered from the members' own records, and the series may have further members that aren't given here. A pair of members is compared in the methods that have both. The methods disagree on it if two put it in opposite orders, each by more than any stated margin, and it's otherwise too close to tell if one is within that margin. Signs are counted likewise. A percentage is null where the mean size is within the margin. Agreement between methods doesn't show that they're right.", "quantities": [{"quantity": "the reaction's energy, in eV", "methods_and_checks": ["Plane-wave PAW DFT. rev-vdW-DF2 made the structures and vibrations, from starts that learned potentials proposed, and r²SCAN+rVV10, optB88-vdW and RPBE are single points on those structures. optB88-vdW is close kin to rev-vdW-DF2, so their agreement shows little, and RPBE has no dispersion, so it binds large fragments too weakly. A star marks what is adsorbed. Each fragment is alone in its cell on a clean face, where a film that grows is crowded and rough. Energies are electronic, with no zero-point energy unless they say so. Against 9 binding energies of H, O and small molecules on Ru, Rh and Ir, derived from measurements, the mean absolute error was 0.33 eV (29% of the mean size) in rev-vdW-DF2, 0.49 (43%) in r²SCAN+rVV10, 0.33 (29%) in optB88-vdW and 0.29 (25%) in RPBE. In rev-vdW-DF2, all of them were too strong. RPBE's error is mostly that of NH₃ and two alkanes, which it binds too weakly or not at all. In rev-vdW-DF2, 7 differences between them of over 0.2 eV (0.61 on average) were 25% off, and 100% had the right sign. So rev-vdW-DF2 missed our pass mark (0.2 eV and 25%, with differences under 50% off and 85% right in sign). Trends between faces are barely tested. No measured case had a halogen, a precursor or a large ligand, or was on Mo or a compound."], "members": [{"member": "Co(0001)", "rev-vdW-DF2": -0.39, "r²SCAN+rVV10": -0.6, "optB88-vdW": -0.36, "RPBE": 0.14}, {"member": "Cu(111)", "rev-vdW-DF2": 0.87, "r²SCAN+rVV10": 0.57, "optB88-vdW": 0.84, "RPBE": 1.26}, {"member": "Ir(100)", "rev-vdW-DF2": -0.74, "r²SCAN+rVV10": -0.94, "optB88-vdW": -0.69, "RPBE": -0.32}, {"member": "Ir(111)", "rev-vdW-DF2": 0.11, "r²SCAN+rVV10": 0.0, "optB88-vdW": 0.12, "RPBE": 0.38}, {"member": "Ir(211)", "rev-vdW-DF2": -0.89, "r²SCAN+rVV10": -1.03, "optB88-vdW": -0.88, "RPBE": -0.78}, {"member": "Mo(110)", "rev-vdW-DF2": -1.5, "r²SCAN+rVV10": -1.63, "optB88-vdW": -1.49, "RPBE": -1.39}, {"member": "Mo(111)", "rev-vdW-DF2": -0.77, "r²SCAN+rVV10": -0.86, "optB88-vdW": -0.74, "RPBE": -0.73}, {"member": "Mo(321)", "rev-vdW-DF2": -1.83, "r²SCAN+rVV10": -1.98, "optB88-vdW": -1.85, "RPBE": -1.63}, {"member": "Ni(111)", "rev-vdW-DF2": -0.2, "r²SCAN+rVV10": -0.48, "optB88-vdW": -0.19, "RPBE": 0.25}, {"member": "Pt(111)", "rev-vdW-DF2": 0.68, "r²SCAN+rVV10": 0.58, "optB88-vdW": 0.67, "RPBE": 0.81}, {"member": "Rh(100)", "rev-vdW-DF2": -0.73, "r²SCAN+rVV10": -0.97, "optB88-vdW": -0.7, "RPBE": -0.29}, {"member": "Rh(111)", "rev-vdW-DF2": -0.04, "r²SCAN+rVV10": -0.22, "optB88-vdW": 0.0, "RPBE": 0.39}, {"member": "Rh(211)", "rev-vdW-DF2": -0.54, "r²SCAN+rVV10": -0.8, "optB88-vdW": -0.45, "RPBE": -0.06}, {"member": "Ru(0001)", "rev-vdW-DF2": -0.51, "r²SCAN+rVV10": -0.65, "optB88-vdW": -0.46, "RPBE": -0.05}, {"member": "Ru(10-11)", "rev-vdW-DF2": -1.13, "r²SCAN+rVV10": -1.23, "optB88-vdW": -1.1, "RPBE": -1.01}, {"member": "Ru(10-15)", "rev-vdW-DF2": -1.05, "r²SCAN+rVV10": -1.16, "optB88-vdW": -0.97, "RPBE": -0.74}, {"member": "W(110)", "rev-vdW-DF2": -1.48, "r²SCAN+rVV10": -1.66, "optB88-vdW": -1.44, "RPBE": -1.38}], "agreement": {"margin": 0.05, "all methods but RPBE": {"on_each_member's_sign": {"agree": 15, "disagree": 0, "too_close_to_tell": 2}, "on_each_pair's_order": {"agree": 129, "disagree": 0, "too_close_to_tell": 7}}, "all methods": {"on_each_member's_sign": {"agree": 12, "disagree": 3, "too_close_to_tell": 2}, "on_each_pair's_order": {"agree": 125, "disagree": 2, "too_close_to_tell": 9}}, "r²SCAN+rVV10 against rev-vdW-DF2": {"on_each_member's_sign": {"agree": 15, "disagree": 0, "too_close_to_tell": 2}, "on_each_pair's_order": {"agree": 129, "disagree": 0, "too_close_to_tell": 7}, "mean_difference": -0.172, "mean_absolute_difference_as_percent_of_the_mean_size": 21.7, "mean_absolute_difference_in_changes_between_members_as_percent_of_their_mean_size": 9.2}, "optB88-vdW against rev-vdW-DF2": {"on_each_member's_sign": {"agree": 16, "disagree": 0, "too_close_to_tell": 1}, "on_each_pair's_order": {"agree": 131, "disagree": 0, "too_close_to_tell": 5}, "mean_difference": 0.0265, "mean_absolute_difference_as_percent_of_the_mean_size": 4.2, "mean_absolute_difference_in_changes_between_members_as_percent_of_their_mean_size": 4.3}, "RPBE against rev-vdW-DF2": {"on_each_member's_sign": {"agree": 13, "disagree": 2, "too_close_to_tell": 2}, "on_each_pair's_order": {"agree": 127, "disagree": 0, "too_close_to_tell": 9}, "mean_difference": 0.294, "mean_absolute_difference_as_percent_of_the_mean_size": 37.1, "mean_absolute_difference_in_changes_between_members_as_percent_of_their_mean_size": 22.8}}}, {"quantity": "the barrier, as the rise from the reactants to the highest of them, the top and the products, in eV", "methods_and_checks": ["Plane-wave PAW DFT. rev-vdW-DF2 made the structures and vibrations, from starts that learned potentials proposed, and r²SCAN+rVV10, optB88-vdW and RPBE are single points on those structures. optB88-vdW is close kin to rev-vdW-DF2, so their agreement shows little, and RPBE has no dispersion, so it binds large fragments too weakly. A star marks what is adsorbed. Each fragment is alone in its cell on a clean face, where a film that grows is crowded and rough. Energies are electronic, with no zero-point energy unless they say so. Against 15 barriers of small molecules on Ru, Rh, Ir and NiAl, derived from measurements (three are those of functionals that match molecular beams, one of them RPBE), the mean absolute error was 0.41 eV (46% of the mean size) in rev-vdW-DF2, 0.50 (55%) in r²SCAN+rVV10, 0.35 (39%) in optB88-vdW and 0.16 (18%) in RPBE. On average rev-vdW-DF2 put the 7 from the gas 0.56 eV (77%) too low, the 5 splittings on the surface 0.29 eV (31%) too low and the 3 recombinations 0.28 eV (22%) too high. In rev-vdW-DF2, 29 differences between them of over 0.2 eV (0.87 on average) were 58% off, and 86% had the right sign. So rev-vdW-DF2 missed our pass mark (0.2 eV and 25%, with differences under 50% off and 85% right in sign). RPBE met it. Trends between faces are barely tested. No measured case had a halogen, a precursor or a large ligand, or was on Mo or a silicide."], "members": [{"member": "Co(0001)", "rev-vdW-DF2": 0.64, "r²SCAN+rVV10": 0.74, "optB88-vdW": 0.64, "RPBE": 1.09}, {"member": "Cu(111)", "rev-vdW-DF2": 1.29, "r²SCAN+rVV10": 1.14, "optB88-vdW": 1.27, "RPBE": 1.69}, {"member": "Ir(100)", "rev-vdW-DF2": 0.23, "r²SCAN+rVV10": 0.19, "optB88-vdW": 0.23, "RPBE": 0.49}, {"member": "Ir(111)", "rev-vdW-DF2": 0.39, "r²SCAN+rVV10": 0.32, "optB88-vdW": 0.39, "RPBE": 0.68}, {"member": "Ir(211)", "rev-vdW-DF2": 0.48, "r²SCAN+rVV10": 0.46, "optB88-vdW": 0.47, "RPBE": 0.7}, {"member": "Mo(110)", "rev-vdW-DF2": 0.25, "r²SCAN+rVV10": 0.28, "optB88-vdW": 0.22, "RPBE": 0.21}, {"member": "Mo(111)", "rev-vdW-DF2": 0.11, "r²SCAN+rVV10": 0.14, "optB88-vdW": 0.08, "RPBE": 0.08}, {"member": "Mo(321)", "rev-vdW-DF2": 0.24, "r²SCAN+rVV10": 0.25, "optB88-vdW": 0.22, "RPBE": 0.52}, {"member": "Ni(111)", "rev-vdW-DF2": 0.72, "r²SCAN+rVV10": 0.52, "optB88-vdW": 0.71, "RPBE": 1.1}, {"member": "Pt(111)", "rev-vdW-DF2": 0.82, "r²SCAN+rVV10": 0.71, "optB88-vdW": 0.84, "RPBE": 1.13}, {"member": "Rh(100)", "rev-vdW-DF2": 0.28, "r²SCAN+rVV10": 0.15, "optB88-vdW": 0.3, "RPBE": 0.67}, {"member": "Rh(111)", "rev-vdW-DF2": 0.52, "r²SCAN+rVV10": 0.45, "optB88-vdW": 0.5, "RPBE": 0.79}, {"member": "Rh(211)", "rev-vdW-DF2": 0.65, "r²SCAN+rVV10": 0.61, "optB88-vdW": 0.64, "RPBE": 0.89}, {"member": "Ru(0001)", "rev-vdW-DF2": 0.26, "r²SCAN+rVV10": 0.23, "optB88-vdW": 0.25, "RPBE": 0.57}, {"member": "Ru(10-11)", "rev-vdW-DF2": 0.24, "r²SCAN+rVV10": 0.3, "optB88-vdW": 0.21, "RPBE": 0.12}, {"member": "Ru(10-15)", "rev-vdW-DF2": 0.44, "r²SCAN+rVV10": 0.48, "optB88-vdW": 0.39, "RPBE": 0.43}, {"member": "W(110)", "rev-vdW-DF2": 0.24, "r²SCAN+rVV10": 0.27, "optB88-vdW": 0.21, "RPBE": 0.2}], "agreement": {"margin": 0.05, "all methods but RPBE": {"on_each_member's_sign": {"agree": 17, "disagree": 0}, "on_each_pair's_order": {"agree": 101, "disagree": 6, "too_close_to_tell": 29}}, "all methods": {"on_each_member's_sign": {"agree": 17, "disagree": 0}, "on_each_pair's_order": {"agree": 92, "disagree": 16, "too_close_to_tell": 28}}, "r²SCAN+rVV10 against rev-vdW-DF2": {"on_each_member's_sign": {"agree": 17, "disagree": 0}, "on_each_pair's_order": {"agree": 101, "disagree": 2, "too_close_to_tell": 33}, "mean_difference": -0.0329, "mean_absolute_difference_as_percent_of_the_mean_size": 14.9, "mean_absolute_difference_in_changes_between_members_as_percent_of_their_mean_size": 29.8}, "optB88-vdW against rev-vdW-DF2": {"on_each_member's_sign": {"agree": 17, "disagree": 0}, "on_each_pair's_order": {"agree": 111, "disagree": 0, "too_close_to_tell": 25}, "mean_difference": -0.0135, "mean_absolute_difference_as_percent_of_the_mean_size": 4.0, "mean_absolute_difference_in_changes_between_members_as_percent_of_their_mean_size": 6.6}, "RPBE against rev-vdW-DF2": {"on_each_member's_sign": {"agree": 17, "disagree": 0}, "on_each_pair's_order": {"agree": 100, "disagree": 4, "too_close_to_tell": 32}, "mean_difference": 0.209, "mean_absolute_difference_as_percent_of_the_mean_size": 51.8, "mean_absolute_difference_in_changes_between_members_as_percent_of_their_mean_size": 64.8}}}]}